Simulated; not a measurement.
{"formula": "FeCoPt3", "space_group": "P2_1/m", "property": "electric field gradients and quadrupole couplings", "method": {"name": "r²SCAN", "program": "dft", "known_error": "These runs use the DFT code's usual PAW data, as the ground state did."}, "notes": ["The gradients are for atoms at rest. Vzz is the tensor's principal value of largest size. A coupling is the size of eQVzz/h, for the isotope's tabulated quadrupole moment Q (Stone, IAEA, INDC(NDS)-0833, 2021). A site's number counts its element's sites in the structure's order.", "Spin–orbit coupling is left out, which can move the gradients at and beside Pt. In our tests it moved some heavy elements' by next to nothing, and Bi's in Bi₂Se₃ by over half.", "The gradients are those of the magnetic state, whose order, uneven filling of the orbitals or slight distortion can give a site a gradient or an asymmetry that the structure's symmetry forbids. Where it makes a site's atoms differ, the largest is given. An NQR line leaves out the hyperfine field of that order, which would split it.", "The remaining notes are on the crystal's structure and ground state.", "r²SCAN puts the magnetic metals Cr, Fe and Co too low in energy beside many of their compounds, so one that has been made can seem unstable, most of all where that element is among its competing phases.", "r²SCAN can give a metal moments that are too large, or that the real one lacks, and can choose the wrong order."], "caution": "Some of these results are doubtful; see the notes after them.", "structure": {"cell": {"a": 4.702, "b": 4.388, "c": 7.164, "beta": 108.86}, "sites": [["Fe", "2e", 0.2306, 0.25, 0.2978], ["Co", "2e", 0.6194, 0.25, 0.0966], ["Pt", "2e", 0.0492, 0.25, 0.9059], ["Pt", "2e", 0.4489, 0.25, 0.7117], ["Pt", "2e", 0.8259, 0.25, 0.4873]], "relaxed_in": "r²SCAN", "starting_structure": "a calculated one from the Alexandria database"}, "values": {"sites": {"Fe": {"Vzz_1e21_V_per_m2": 0.66, "asymmetry": 0.94}, "Co": {"Vzz_1e21_V_per_m2": -1.39, "asymmetry": 0.76, "isotope": "59Co", "quadrupole_coupling_size_MHz": 14.1, "highest_NQR_line_MHz": 2.84}, "Pt1": {"Vzz_1e21_V_per_m2": -5.51, "asymmetry": 0.06, "Vzz_axis": "along b"}, "Pt2": {"Vzz_1e21_V_per_m2": 4.76, "asymmetry": 0.1, "Vzz_axis": "along its bonds to Co and Fe"}, "Pt3": {"Vzz_1e21_V_per_m2": -4.61, "asymmetry": 0.72, "Vzz_axis": "along b"}}}, "ground_state": {"method": "r²SCAN", "program": "dft", "energy_above_hull_meV_per_atom": 53, "magnetic_order": "ferromagnetic"}, "notes_on_the_results": {"notes": ["By Löwdin's projections in the DFT code, Pt1's d orbitals hold 9.03 electrons, and dxy + dx²−y² − (dxz + dyz)/2 − dz² is −0.05, with z along the axis of Vzz; Pt2's d orbitals hold 9.03 electrons, and dxy + dx²−y² − (dxz + dyz)/2 − dz² is 0.00, with z along the axis of Vzz; Pt3's d orbitals hold 9.05 electrons, and dxy + dx²−y² − (dxz + dyz)/2 − dz² is +0.02, with z along the axis of Vzz. These counts move charge from anions to cations, so they compare only between sites with like neighbours, and to about 0.03 electron. A positive imbalance makes Vzz more positive, but uneven p orbitals, which aren't counted, often outweigh it.", "The gradient at Pt1, Pt2 and Pt3 is what is left of large parts that cancel.", "At Fe and Co, a coarser mesh of k-points may change the gradient by up to a quarter, or by 0.04 × 10²¹ V/m² where it is small.", "We haven't compared a gradient at Pt1, Pt2 and Pt3 with measurement, so the known error doesn't cover it.", "Where the asymmetry is near 1, Vzz's sign and axis say little."]}, "run_times": {"this_property": ["r²SCAN single point with electric field gradients (10 atoms, 2,808 k-points, spin-polarised): 2.8 min on 16 vCPUs (Intel Xeon).", "r²SCAN single point with electric field gradients on a coarser k-mesh as a check (10 atoms, 1,350 k-points, spin-polarised): 2.2 min on 16 vCPUs (Intel Xeon).", "r²SCAN single point (10 atoms, 640 k-points, spin-polarised): 85 s on 16 vCPUs (AMD EPYC).", "Together these used 1.7 vCPU-hours."]}}